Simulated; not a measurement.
{"formula": "LaNi", "space_group": "Cmcm", "property": "surface energy and work function", "of": {"face": "(0 0 1)", "termination": "LaNi, with LaNi at 2.16 Å beneath it as cut"}, "method": {"name": "r²SCAN on a slab", "program": "dft", "known_error": "In our r²SCAN tests, work functions were 0.2 eV too low on average and up to 0.7 (37 faces of 16 crystals), and five elements' mean surface energies within 21% of measurement; compounds' are untested."}, "notes": ["The slab has no spin, so any moment that Ni would take up at the face is left out.", "The surface stress is rough: in our test on one face of a metal, it went from 0.8 to 1.9 N/m with the mesh and the thickness.", "The slab is bare and stoichiometric. A learned potential (PET-OMat) chose its cut and starting positions, from which r²SCAN relaxed it. A reconstruction may have been missed, and no other thickness was tried."], "structure": {"cell": {"a": 3.82, "b": 11.038, "c": 4.315}, "sites": [["La", "4c", 0, 0.1327, 0.25], ["Ni", "4c", 0, 0.4273, 0.25]], "relaxed_in": "r²SCAN", "starting_structure": "a calculated one from the Materials Project", "slab": {"atoms": 16, "thickness_A": 17.3, "surface_cell": {"a": 3.82, "b": 5.84, "gamma": 109.1}}}, "values": {"surface_energy_J_per_m2": 1.02, "work_function_eV": 2.96, "tensile_surface_stress_averaged_over_directions_N_per_m": 0.8, "outer_atoms_move_out_from_slab_middle_A": {"La": -0.03, "Ni": -0.32}}, "ground_state": {"method": "r²SCAN", "program": "dft", "energy_above_hull_meV_per_atom": 0, "magnetic_order": "none"}, "notes_on_the_results": {"notes": ["The cut breaks 19.0 La–Ni (2.96 Å), 14.2 La–La (3.64 to 3.87 Å) and 4.7 Ni–Ni (2.69 Å) bonds per nm², for the two new faces together."]}, "run_times": {"this_property": ["The learned potential PET-OMat, first guess at the structure, which DFT may not use (4 atoms): 7 s on 4 vCPUs (AMD EPYC).", "The learned potential PET-OMat, screening and relaxations of candidate slabs, 3 runs (at most 112 atoms): from 31 s (1 face) to 1.7 min (12 faces) on 16 vCPUs, summing to 2.9 min.", "r²SCAN relaxation in a fixed cell (12 atoms, 90 k-points, cell with vacuum, 4 steps): 60 s on 4 vCPUs (Intel Xeon 6975P-C).", "r²SCAN relaxation in a fixed cell, 2 runs (16 atoms, cell with vacuum): 33 s (100 k-points, 5 steps) and 44 s (63 k-points, 7 steps) on 16 vCPUs (AMD EPYC).", "r²SCAN single point, 3 runs: from 45 s (4 atoms, 2,340 k-points) to 1.9 min (12 atoms, 195 k-points, cell with vacuum) on 4 vCPUs, summing to 3.8 min.", "r²SCAN single point, 3 runs: from 15 s (4 atoms, 3,600 k-points) to 42 s (16 atoms, 225 k-points, cell with vacuum) on 16 vCPUs (AMD EPYC), summing to 86 s.", "Together these used 1.8 vCPU-hours.", "These runs were for 3 cuts of its faces together."]}}